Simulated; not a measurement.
{"formula": "Cs3InSb2", "space_group": "Ibam", "property": "refractive index and optical absorption", "method": {"name": "r²SCAN+rVV10 by independent particles, moved to HSE06's gap, without excitons, local fields, phonons or spin–orbit coupling", "program": "dft", "known_error": "In our tests on 54 crystals with direct gaps over 1.2 eV, it missed the refractive index measured below the gap by 3% on average, while Abbe numbers were about a quarter too high, and absorption near the edge was often only half the measured."}, "notes": ["If p, d or f levels of Sb form a band edge, spin–orbit coupling mixes them, which can brighten a weak or forbidden transition, though not one that parity forbids, and can shrink the spread between polarisations.", "The onsets share the error of HSE06's gap. In our tests on 150 semiconductors to which it gave 1 to 4 eV, HSE06 missed the measured gap by 0.3 eV on average, and was up to about 1 eV too narrow in ionic ones.", "The remaining notes are on the crystal's structure and ground state.", "Without spin–orbit coupling, a narrow gap in r²SCAN+rVV10 of a compound of Sb, Te, Hg or Tl can be too wide as well as too narrow."], "caution": "Some of these results are doubtful; see the notes after them.", "structure": {"cell": {"a": 8.871, "b": 16.301, "c": 7.633}, "sites": [["Cs", "4a", 0, 0, 0.25], ["Cs", "8j", 0.2215, 0.3293, 0], ["In", "4b", 0.5, 0, 0.25], ["Sb", "8j", 0.1782, 0.5955, 0]], "relaxed_in": "r²SCAN+rVV10", "starting_structure": "a calculated one from the Open Quantum Materials Database"}, "values": {"refractive_index_at_long_wavelengths": 2.72, "electronic_permittivity": 7.38, "refractive_index_at_589_nm": 3.14, "refractive_index_at_589_nm_by_polarisation": {"along a": 3.02, "along b": 2.87, "along c": 3.5}, "birefringence_at_long_wavelengths": 0.18, "birefringence_at_589_nm": 0.627, "abbe_number": null, "onset_of_direct_absorption_at_1_per_μm_eV": 1.48, "onset_above_band_gap_eV": 0.23, "onset_of_direct_absorption_at_10_per_μm_eV": 1.87, "direct_absorption_at_589_nm_per_μm": 15, "efficiency_of_an_ideal_solar_cell_0.5_μm_thick_by_direct_absorption_percent": 26.2}, "ground_state": {"method": "r²SCAN+rVV10", "program": "dft", "energy_above_hull_meV_per_atom": 0, "magnetic_order": "none"}, "notes_on_the_results": {"notes": ["Every transition is moved up by 0.33 eV, which makes the least direct gap 1.28 eV, as in HSE06. The band gap in HSE06 is 1.25 eV, and without phonons nothing is absorbed between the two.", "The transition across r²SCAN+rVV10's least direct gap, at Γ, is forbidden or nearly so: its Kane energy 2|p|²/m is under 0.01 eV. The first transition at that point whose mean Kane energy is 1 eV or more lies 0.17 eV higher.", "Some polarisation reaches 1 per μm at 1.44 eV, and at 1.62 eV all of them do, a spread of 0.17 eV. By axis, it is first reached at 1.44 eV along a, 1.49 eV along b and 1.62 eV along c.", "Up to 8 eV, the mean ε₂, smoothed by 0.1 eV, has a peak of 13 at 3.2 eV.", "Light of 589 nm lies above the direct gap, so the index there is the real part of a complex one, which we haven't tested and which can change fast with the wavelength. The mean index rises by 0.1325 from 656 to 486 nm, for an Abbe number of 16.1, which doesn't count, since the crystal absorbs at or near those wavelengths.", "Sunlight (AM1.5G) offers 37.4 mA/cm² above the band gap of 1.25 eV, of which a film 500 nm thick on a mirror, with no reflection at its front, absorbs 29.9. With only the radiative loss of a perfect absorber with that gap, a film's efficiency would be 26.2%.", "Spin–orbit coupling, which is left out, narrows the least direct gap by 0.06 eV, and may move the onsets by as much."]}, "run_times": {"this_property": ["HSE06 single point with band energies (12 atoms, 32 k-points, bands at 6 k-points): 39 s on 32 vCPUs (Intel Xeon).", "r²SCAN+rVV10 single point with independent-particle optics (12 atoms, 72 k-points, 36-point k-mesh for the optics, 161 bands, k·p interpolation between the k-points): 2.7 min on 4 vCPUs (Intel Xeon).", "r²SCAN+rVV10 single point with independent-particle optics (12 atoms, 72 k-points, 1 k-point for the optics, 23 empty bands): 96 s on 4 vCPUs (Intel Xeon).", "Together these used 38 vCPU-minutes."]}}